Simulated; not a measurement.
{"formula": "CrMnRuGe", "space_group": "I-4m2", "property": "Bader charges", "method": {"name": "r²SCAN, with Bader's analysis of the density", "program": "our DFT code", "known_error": "In our tests on over 100 crystals, our DFT code's and VASP's mean charges of an element differed by 0.01 e in the median, and by about 0.3 e at most, in perchlorates, where our DFT code's match a calculation with all the electrons."}, "notes": ["A Bader charge is not an oxidation state: in a salt it's usually smaller, and in an alloy it also counts how the atoms share the space.", "Our own script averages the atoms' charges, and gives any maximum of the density on a bond between two like atoms of a non-metal or metalloid to those atoms.", "Electrons between the atoms, as in an electride, count as an atom's unless the density has a maximum there.", "The remaining notes are on the crystal's structure and ground state.", "r²SCAN puts the magnetic metals Cr, Fe and Co too low in energy beside many of their compounds, so one that has been made can seem unstable, most of all where that element is among its competing phases.", "r²SCAN can give a metal moments that are too large, or that the real one lacks, and can choose the wrong order."], "values": {"mean_charges_e": {"Cr": 0.68, "Mn": 0.52, "Ru": -0.76, "Ge": -0.44}, "mean_basin_volumes_Å3": {"Cr": 10.8, "Mn": 11.2, "Ru": 17.2, "Ge": 15.6}}, "structure": {"cell": {"a": 3.767, "c": 7.716}, "sites": [["Cr", "2a", 0, 0, 0], ["Mn", "2c", 0, 0.5, 0.25], ["Ru", "2d", 0, 0.5, 0.75], ["Ge", "2b", 0, 0, 0.5]], "relaxed_in": "r²SCAN", "starting_structure": "a calculated one from the Open Quantum Materials Database"}, "ground_state": {"method": "r²SCAN", "program": "our DFT code", "energy_above_hull_meV_per_atom": 40, "magnetic_order": "ferrimagnetic"}, "notes_on_the_results": {"notes": ["The remaining notes are on the crystal's structure and ground state.", "The crystal's relaxation began in space group F-43m with 4 atoms in the primitive cell, and didn't keep that symmetry."]}, "run_times": {"this_property": ["Our DFT code, r²SCAN single point with Bader charges (8 atoms, 800 k-points, spin-polarised): 7.5 min on 4 vCPUs (Intel Xeon)."]}}